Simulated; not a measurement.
{"property": "binding of a point defect to a dislocation", "host": "SiC", "host_structure": "zinc-blende", "dislocation": "90° Shockley partial", "burgers_vector": "1/6⟨112⟩, 1.78 Å long", "line": "⟨110⟩", "glide_plane": "{111}", "core": "C core", "form": "glide set, with the double-period reconstruction", "defect": "C in place of Si", "series": ["Substitutes for Si, and its vacancy, at the 90° Shockley partial (C core; double period) in 3C-SiC, by defect", "C in place of Si at the dislocations of 3C-SiC, by dislocation"], "definition": "The defect's energy in the perfect crystal less that at its best place found at the core, each over the same cell without it, so that a positive value means attraction. The defect is defined by the atoms added and removed, and may take any shape. The main value has the Fermi level at the middle of each method's own gap, and on each side the charge that HSE06 makes stable there, among those found. The cores' own bands keep their filling.", "cell": "A periodic cell of 576 atoms, 12.3 Å long along the line, has two straight dislocations of opposite sign, joined by a ribbon of intrinsic stacking fault. Each lies 15 Å from the nearest other, and the cell was strained to cancel its mean stress, except along the line. The two cores are chemically unlike. One dislocation takes the defect.", "method": "Plane-wave PAW DFT in our DFT code, at 0 K, with no vibrations or spin–orbit coupling. Every run has a cutoff of 330 eV (the middle of its fade, and below the program's default for many elements) and Gaussian smearing of 0.01 eV. r²SCAN relaxed the structures, at its own lattice. The values in HSE06 and a dielectric-dependent r²SCAN hybrid (15.3% exact exchange, which is 1/ε∞ in r²SCAN) are single points on those. Each supercell's energy follows our DFT code's search for lower electronic states, magnetic ones included. The reference is a perfect supercell of 576 atoms with the same length along the line. Forces are under 0.02 eV/Å, at the k-point (¼, ¼, ¼). Charged cells have Kumagai and Oba's correction, with r²SCAN's static permittivity (a mean of 9.8), and the two cells are aligned by the potential at the atoms farthest from the cores. A charge counts only where our own test finds its carriers bound to the defect, and not spread through the cell or along a core. A carrier that only a hybrid's own relaxation would trap is missed.", "search": "At the core the learned potential PET-MAD made 65 relaxations, from unlike sites and from random leaps. At each charge of the main search another learned potential relaxed 45 starts. DFT relaxed 22 structures: the lowest of those and some sites picked for their strain or bonding, and at other charges its own lowest and some with a bond opened. The perfect crystal was searched likewise, with 6 in DFT.", "known_errors": "This kind of calculation missed its small check against measurements. In Si, r²SCAN binds neutral O 44% and neutral B 90% more strongly than measured, and neutral Au 53% more weakly, though measurements average over sites. A weaker check of sites, mostly against images of nitride alloys, passed with 9 of 10: in eight cases in GaN, AlN and diamond (four from one experiment) r²SCAN puts the solute on the observed side of the core, as its size alone would, and in GaN it picks the dislocation that gathers more Al, but not the one that gathers more Mg. Binding energies in other hosts, and the charge levels, are unchecked. In 15 repeats, a cell with 1.8 times the atoms changed r²SCAN's binding by 0.025 eV (3%) on average, and by up to 0.08 eV (20%) for a charged dopant in GaAs. In 5, a longer line changed it by 0.016 eV (1%) on average. In 29 random cases, two searches from different seeds, one twice as wide and neither with exchanges of atoms, gave main values within 0.05 eV in 25. For a vacancy and an interstitial in SiC they differed by 0.6 and 0.7 eV (19 and 66%). In 6 cases the energy at some charge differed by over 0.1 eV, so the other charges and the levels are less sure. On 67 bindings in 14 semiconductors, r²SCAN in VASP differed by 0.024 eV (2%) on average, and at most by 0.18 eV (43%), for Cu in InP. That leaves out five in which VASP ended in another spin state, and those in which it gave no value. In 58 tests of r²SCAN, PBEsol and RPBE on small cells, these settings gave forces within 0.5% of those at 600 eV with the default cores.", "charge": {"at_the_core": 0, "in_the_perfect_crystal": 0}, "binding_energy_eV": {"r²SCAN": 0.94, "HSE06": 0.96, "dielectric-dependent r²SCAN hybrid": 0.97}, "agreement": "All find attraction. They span 0.03 eV, or 3% of their mean size.", "by_charge": {"+2": {"r²SCAN at the core": "3 C at 1.49–1.52 Å, 0.0 μB", "r²SCAN in the perfect crystal": "leaves holes in a band"}, "+1": {"r²SCAN at the core": "3 C at 1.49–1.53 Å, 1.0 μB", "r²SCAN in the perfect crystal": "not calculated"}, "0": {"r²SCAN at the core": "4 C at 1.60–1.69 Å, 0.0 μB", "r²SCAN in the perfect crystal": "4 C at 1.68 Å, 0.0 μB", "binding_eV": {"r²SCAN": 0.94, "HSE06": 0.96}}, "−1": {"r²SCAN at the core": "3 C at 1.38–1.63 Å, 1.0 μB, but not stable while the clean core is neutral, so the core itself may hold these carriers", "r²SCAN in the perfect crystal": "not calculated"}, "−2": {"r²SCAN at the core": "3 C at 1.36–1.64 Å, 0.0 μB, but not stable while the clean core is neutral, so the core itself may hold these carriers", "r²SCAN in the perfect crystal": "leaves electrons in a band"}}, "charge_levels": {"about": "Transitions between the charges that count, in eV above the perfect crystal's valence edge, so with no shallow, hydrogen-like ones. HSE06 has only the charges that r²SCAN makes stable in or near its gap, at the core or in the crystal. The core's are given only within the window in which the clean core stays neutral, as judged by the clean array's bands and by opening a bond to trap two carriers.", "r²SCAN": {"crystal's_gap": 1.72, "in_the_perfect_crystal": "none found", "window": [0.52, 1.72], "at_the_core": "none found", "binding_eV_with_the_Fermi_level_at_the_window's_ends": [0.94, 0.94]}, "HSE06": {"crystal's_gap": 2.23, "in_the_perfect_crystal": "none found", "window": [0.55, 2.23], "at_the_core": {"+2/0": 0.59}, "binding_eV_with_the_Fermi_level_at_the_window's_ends": [1.03, 0.96]}}, "by_place": {"about": "r²SCAN's binding at each unlike place that it relaxed, with the charge 0 there and in the perfect crystal.", "columns": ["x from the core's middle (Å)", "y", "the clean site's volume (% over the crystal's)", "nearest atoms", "binding (eV)"], "rows": [[-2.4, -2.0, -4.2, "4 C at 1.60–1.69 Å", 0.94], [2.6, -2.0, -2.8, "4 C at 1.59–1.68 Å", 0.93], [-1.7, -4.4, -4.6, "4 C at 1.60–1.68 Å", 0.73], [-0.1, -2.0, -0.6, "4 C at 1.56–1.78 Å", 0.65], [-0.4, 0.7, 5.1, "3 C at 1.50–1.60 Å", 0.06], [-8.8, -6.9, 0.2, "4 C at 1.68–1.69 Å", -0.03, "between the dislocations"], [3.2, 0.8, 6.8, "3 C at 1.51–1.64 Å", -0.47]]}, "structures_in_r²SCAN": {"about": "Of the main states. Atoms are given in Å from the guest, with z along the line, and at the core y normal to {111}. The crystal's nearest neighbours are 1.89 Å apart. A Löwdin charge depends on its basis, and suits only a comparison of the two places.", "clean_core": {"period_ang": 6.16, "in_6.16_ang_of_line": {"rings_of_3_4_5_or_7_atoms": {"5": 4, "7": 8}, "atoms_without_their_four_usual_neighbours": {"C bonded to 1 C and 3 Si": 4}}, "shortest_and_longest_bonds_ang": {"Si–C": [1.82, 2.01], "C–C": [1.68, 1.69]}, "least_and_greatest_bond_angle_deg": [92, 136]}, "at_the_core": {"ang_from_the_core's_middle": 3.1, "side": "the extra half-plane's (compressed)", "clean_site's_Voronoi_volume_percent_over_the_crystal's": -4.2, "clean_site's_neighbours": {"C": 4}, "electron's_potential_energy_at_the_clean_site_over_the_far_atoms'_eV": 0.22, "nearest_atoms": "4 C at 1.60–1.69 Å", "ang_off_its_site": 0.04, "host_atoms_that_moved_over_0.3_bonds": 0, "Lowdin_charge_e": 0.1, "moment_added_to_the_cell_muB": 0.0, "atoms": ["C 0.00 0.00 0.00", "C 0.67 -0.62 -1.32", "C -1.58 -0.48 0.03", "C 0.32 1.63 -0.17", "C 0.75 -0.50 1.43", "C 1.86 1.78 -0.80", "Si 2.40 -0.01 -1.27", "Si -2.54 0.13 -1.49", "Si 0.73 -2.47 -1.45", "Si -2.53 0.13 1.55", "Si -0.43 2.54 1.46", "Si 0.76 -2.41 1.57", "Si -0.01 0.07 -2.98", "Si -1.82 -2.39 0.04", "Si -0.59 2.55 -1.54", "Si 2.56 0.04 1.70", "Si -0.01 0.07 3.08"]}, "in_the_perfect_crystal": {"nearest_atoms": "4 C at 1.68 Å", "ang_off_its_site": 0.0, "host_atoms_that_moved_over_0.3_bonds": 0, "Lowdin_charge_e": 0.11, "moment_added_to_the_cell_muB": 0.0, "relaxation_volume_from_the_cell's_pressure_ang3": -9.7, "atoms": ["C 0.00 0.00 0.00", "C 0.00 1.68 0.00", "C -1.58 -0.56 0.00", "C 0.79 -0.56 1.37", "C 0.79 -0.56 -1.37", "Si -0.88 2.46 1.52", "Si -0.88 2.46 -1.52", "Si -2.61 0.01 1.52", "Si -2.61 0.01 -1.52", "Si 1.76 2.46 0.00", "Si -1.73 -2.48 0.00", "Si 2.63 0.01 1.50", "Si 2.63 0.01 -1.50", "Si 0.87 -2.48 1.50", "Si 0.87 -2.48 -1.50", "Si -0.01 0.01 3.03", "Si -0.01 0.01 -3.03"]}}, "run_times": ["r²SCAN relaxation of the host alone in the dipole's cell, with a search for lower electronic states, in our DFT code (576 atoms): 19 s on one H100.", "a search of a defect's sites and shapes, with the learned potential PET-MAD, 2 runs (576 atoms): 166 to 360 s each on 16 vCPUs (AMD EPYC).", "r²SCAN relaxation of the defect in the dipole's cell, with a search for lower electronic states, in our DFT code, 22 runs (576 atoms): 18 to 82 s each on one H100.", "relaxations with a learned potential, and not DFT, 8 runs (576 atoms): 4 to 14 s each on one shared H100.", "r²SCAN relaxation of the host after the guest has left, in the dipole's cell, with a search for lower electronic states, in our DFT code, 2 runs (576 atoms): 20 to 30 s each on one H100.", "HSE06 single point of the defect in the dipole's cell, with a search for lower electronic states, in our DFT code, 4 runs (576 atoms): 29 to 40 s each on one H100.", "HSE06 single point of the host alone in the dipole's cell, with a search for lower electronic states, in our DFT code (576 atoms): 29 s on one H100.", "r²SCAN relaxation of carriers that the clean core traps, in the dipole's cell, with a search for lower electronic states, in our DFT code, 2 runs (576 atoms): 24 to 63 s each on one H100.", "dielectric-dependent r²SCAN hybrid single point of the defect in the dipole's cell, with a search for lower electronic states, in our DFT code (576 atoms): 39 s on one H100.", "dielectric-dependent r²SCAN hybrid single point of the host alone in the dipole's cell, with a search for lower electronic states, in our DFT code (576 atoms): 43 s on one H100.", "r²SCAN relaxation of the host alone in the perfect supercell, with a search for lower electronic states, in our DFT code (576 atoms): 245 s on 16 vCPUs (AMD EPYC).", "r²SCAN relaxation of the defect in the perfect supercell, with a search for lower electronic states, in our DFT code, 6 runs (576 atoms): 17 to 28 s each on one H100.", "HSE06 single point of the defect in the perfect supercell, with a search for lower electronic states, in our DFT code (576 atoms): 29 s on one H100.", "HSE06 single point of the host alone in the perfect supercell, with a search for lower electronic states, in our DFT code (576 atoms): 29 s on one H200.", "dielectric-dependent r²SCAN hybrid single point of the defect in the perfect supercell, with a search for lower electronic states, in our DFT code (576 atoms): 39 s on one H100.", "dielectric-dependent r²SCAN hybrid single point of the host alone in the perfect supercell, with a search for lower electronic states, in our DFT code (576 atoms): 36 s on one H200."]}